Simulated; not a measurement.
{"formula": "LuNi2O4", "space_group": "Fd-3m", "property": "magnetic ordering temperature, exchange couplings and magnons", "method": {"name": "r²SCAN linear response, with a classical Monte Carlo", "program": "The DFT code and UppASD 6.0.2"}, "notes": ["The spins are turned slightly, with all the electrons free to relax, and the energy is mapped on E = −Σ J e·e over pairs of unit vectors, so a positive J favours parallel spins.", "The response leaves out the U with which the crystal was relaxed.", "The Curie–Weiss temperature is much rougher than an ordering temperature, and can have the wrong sign where couplings compete.", "A coupling's neighbours are the number of such pairs that an atom of its first site has, on average.", "The remaining notes are on the crystal's structure and ground state.", "r²SCAN+U can choose the wrong magnetic order, or give one to a crystal that really has none."], "caution": "Some of these results are doubtful; see the notes after them.", "structure": {"origin_choice": 2, "cell": {"a": 8.598}, "sites": [["Lu", "8a", 0.125, 0.125, 0.125], ["Ni", "16d", 0.5, 0.5, 0.5], ["O", "32e", 0.2644, 0.2644, 0.2644]], "relaxed_in": "r²SCAN+U (U = 2.4 eV on Ni)", "starting_structure": "a calculated one from the Open Quantum Materials Database"}, "values": {"curie_temperature_K": 207, "mean_field_temperature_K": 255, "curie_weiss_temperature_K": 255, "model_keeps_the_order": true, "magnon_bandwidth_meV": 129, "spin_wave_stiffness_meV_Å2": 314, "exchange_stiffness_pJ_per_m": 4.7, "mean_spins_with_what_they_induce_μB": {"Ni": 1.5}, "chief_couplings": [{"pair": "Ni–Ni", "distance_Å": 3.04, "neighbours": 6, "J_meV": 6.75}, {"pair": "Ni–Ni", "distance_Å": 5.27, "neighbours": 12, "J_meV": -0.46}, {"pair": "Ni–Ni", "distance_Å": 6.08, "neighbours": 6, "J_meV": 4.86}, {"pair": "Ni–Ni", "distance_Å": 6.08, "neighbours": 6, "J_meV": -0.03}, {"pair": "Ni–Ni", "distance_Å": 9.12, "neighbours": 6, "J_meV": 0.45}, {"pair": "Ni–Ni", "distance_Å": 9.12, "neighbours": 12, "J_meV": -0.01}]}, "ground_state": {"method": "r²SCAN+U", "program": "dft", "energy_above_hull_meV_per_atom": 154, "magnetic_order": "ferromagnetic"}, "notes_on_the_results": {"notes": ["An oxide or a halide without a gap is often a false metal, whose couplings can be far from the real crystal's.", "In this calculation it is a metal.", "All of one atom's couplings add up to: Ni +65.9 meV. The model fades them out between 12 and 24 Å, and each sum is of the faded ones, though the chief couplings are given whole.", "In the model this order is stable against every small turn, so no spiral, canting or other order lies lower.", "The magnons are from linear spin-wave theory without anisotropy. The higher magnons would be broadened by the electrons' spin flips.", "The response is on a k-mesh of 512 points, with a smearing of 0.1 eV.", "A metal's distant couplings converge slowly. In our test on 142 metals of up to 16 atoms, by the force theorem, a k-mesh 1.5 times as fine, with the couplings faded out by 36 Å, changed the mean-field temperature by a median 1%. It changed those stiffnesses and magnon speeds that we would give as values by a median 3%, and one in ten by over 14%, and it reversed the order's stability against small turns in 9 of the metals.", "The remaining notes are on the crystal's structure and ground state.", "The crystal comes out as a metal with its U, which suits insulators: a U favours moments, and an order of charges or orbitals that would open a gap can be missed."]}, "run_times": {"this_property": ["r²SCAN single point (14 atoms, 5×5×5 k-mesh, spin-polarised, light settings): 15 s on 4 vCPUs (AMD EPYC).", "r²SCAN single point with exchange couplings (14 atoms, 8×8×8 k-mesh, spin-polarised): 15 min on 4 vCPUs (Intel Xeon).", "UppASD, classical Heisenberg Monte Carlo temperature scan with the model's ground state and spin waves (4 spins and 2,896 couplings per cell, supercells of some thousands of spins): 4.4 min on 2 vCPUs (AMD EPYC).", "Together these used 69 vCPU-minutes."]}}